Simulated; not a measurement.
{"formula": "SrCo6As4", "space_group": "P-6m2", "property": "a calculation that gave no result", "of": {"calculation": "magnetocrystalline anisotropy", "settings": {"functional": "r2SCAN", "self-consistent": false}}, "method": {"name": "magnetocrystalline anisotropy, for the crystal as relaxed in r²SCAN", "program": "dft"}, "notes": ["The remaining notes are on the crystal's structure and ground state.", "r²SCAN puts the magnetic metals Cr, Fe and Co too low in energy beside many of their compounds, so one that has been made can seem unstable, most of all where that element is among its competing phases.", "r²SCAN can give a metal moments that are too large, or that the real one lacks, and can choose the wrong order."], "structure": {"cell": {"a": 6.846, "c": 3.767}, "sites": [["Sr", "1a", 0, 0, 0], ["Co", "3j", 0.5392, 0.4608, 0], ["Co", "3k", 0.2092, 0.7908, 0.5], ["As", "1c", "1/3", "2/3", 0], ["As", "3k", 0.8115, 0.1885, 0.5]], "relaxed_in": "r²SCAN", "starting_structure": "a calculated one from the Open Quantum Materials Database"}, "ground_state": {"method": "r²SCAN", "program": "dft", "energy_above_hull_meV_per_atom": 131, "magnetic_order": "antiferromagnetic"}, "notes_on_the_results": {"notes": ["The anisotropy is not settled, since the spins' response to spin–orbit coupling comes out unstable. An unstable response may be the method's fault, or the calculated collinear order may be no minimum."]}, "run_times": {"this_calculation": ["r²SCAN single point with force-theorem magnetic anisotropy, stopped by an error, 3 runs (22 atoms, 162 k-points, spin-polarised): 2.6 to 8.0 min each on 16 vCPUs, summing to 18 min."]}}